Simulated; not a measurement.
{"reaction": "SiBr3 → SiBr2 + Br", "what": "Loss of Br from silicon tribromide as a radical, in the gas", "about": "Each species is calculated as one uncharged molecule in vacuum, in its lowest form found, whatever its form in a real solid, liquid or vapour. Molecules are chosen to fill series, and some have never been made.", "series": ["Loss of Br from MBr3 as a radical, in the gas", "Loss of X from SiX3 as a radical, in the gas", "Loss of Br from SiBrₙ as a radical, in the gas"], "method": {"program": "The DFT code, in Gaussian basis sets, with all electrons and scalar relativity (X2C).", "structures": "Shapes, conformers and spins were searched with the learned potential OrbMol-v2. The lowest few of each spin were then relaxed in PBE0-D3(BJ), which also gave the harmonic vibrations. That used x2c-TZVPPall on C and H, and the energies' basis on other atoms.", "energies": "Single points on those structures, each with a search for lower electronic states, in x2c-TZVPPall (quadruple zeta from K on) with added diffuse functions, and with no counterpoise correction. Open shells are unrestricted, and so is a singlet where that lowers it. Each species has the spin that is lowest in ωB97M-V, which is the main method. ωB97M(2) is a double hybrid.", "CCSD(T)": "On restricted Hartree–Fock orbitals, in x2c-TZVPPall, plus MP2's change on going to x2c-QZVPPall with added diffuse functions. Hf to Hg instead have cc-pwCVTZ-PP and cc-pwCVQZ-PP, with core potentials. The valence is correlated, with any shells just under it, and the rest is frozen. It isn't extrapolated to a complete basis.", "thermal_terms": "An ideal gas at 1 bar, of rigid rotors with PBE0-D3(BJ)'s unscaled harmonic vibrations. The entropy of modes under about 100 cm⁻¹ is damped by Grimme's formula. Only one conformer counts, so entropies and free energies of floppy molecules are rough. All the methods share these terms, and the spin–orbit shift.", "charges_and_bond_orders": "Intrinsic charges and spin populations come from the DFT code's own form of intrinsic atomic orbitals, and bond orders are Wiberg–Mayer indices in similar orbitals.", "spin_orbit_coupling": "Only degenerate radicals' first-order lowering is counted, from their PBE0 orbitals, or for a free atom from the DFT code's built-in PBE atom."}, "check_against_measurements": "On 36 measured main-group bond enthalpies (nearly all to H, halogens or alkyls, and none of them to Ga or In), ωB97M-V is off by a mean of 10 kJ/mol (3.1%), and passes the marks that were set beforehand. Its changes between like molecules are 18% off, and 40 of the 40 clear ones have the right sign. The other methods' mean errors are PBE0-D3(BJ) 4.7% on 39, r²SCAN-D4 5.4% on 39, ωB97M(2) 3.3%, CCSD(T) 3.3% on 38. Cases that the two ωB97M functionals were probably fitted to don't count for those.", "check_of_the_search": "Of 139 random reactions that were searched again, with 2.5 times the effort and other random starts, 0 of 263 species and 2 of 32 saddles came out over 4 kJ/mol lower. The largest fall in a barrier was 41 kJ/mol (13%). The reaction enthalpies moved by a mean of 0.1 kJ/mol (0.04%). That leaves out 1 whose repeat hadn't ended.", "products_less_reactants": {"enthalpy_at_298_K_kJ_per_mol": {"ωB97M-V": 193.1, "PBE0-D3(BJ)": 228.6, "r²SCAN-D4": 240.2, "ωB97M(2)": 204.2, "CCSD(T)": 205.7}, "agreement": "The 5 values agree on its sign. They span 47 kJ/mol, or 24% of ωB97M-V's.", "its_parts_kJ_per_mol": {"ωB97M-V electronic energy": 210.9, "spin–orbit shift": -15.4, "PBE0-D3(BJ) zero-point energy": -4.1, "heating to 298 K": 1.8}, "PBE0-D3(BJ)_entropy_at_298_K_J_per_mol_K": 126, "ωB97M-V_Gibbs_energy_at_1_bar_kJ_per_mol": {"298 K": 155, "500 K": 129, "700 K": 103}, "D3(BJ)_dispersion's_part_of_PBE0's_value_kJ_per_mol": 8.0}, "the_broken_bond_in_PBE0-D3(BJ)": {"ligand": "Br", "distances_Å": {"Si–Br": 2.213}, "bond_order": 1.01, "relaxed_force_constant_N_per_m": 217, "ligand's_intrinsic_charge_e": -0.2, "ligand's_Bader_charge_e": -0.65, "electronic_energy_to_part_the_unrelaxed_fragments_kJ_per_mol": 251, "their_relaxation_afterwards_kJ_per_mol": {"the rest": -6, "the ligand": 0}}, "ceilings_on_the_rate": {"method": "A rough ceiling, as no path was searched: the equilibrium constant, times the rate at which the two products would rejoin if every collision of hard spheres 5 Å across did so, and at most kT/h. A barrier to rejoining, a change of spin or the need to line up makes the real rate lower, perhaps by powers of ten. It's the forward rate alone, in the high-pressure limit, so a small molecule at a reactor's pressure can be far slower, and a surface far faster. The rates aren't checked against measurements, and an error of 10 kJ/mol changes one 8-fold at 300 °C. The methods share their entropies, whose error can be tenfold too, and isn't in the spread.", "200 °C": {"log10_of_the_rate_per_s": {"ωB97M-V": -4.9, "PBE0-D3(BJ)": -8.8, "r²SCAN-D4": -10.1, "ωB97M(2)": -6.1, "CCSD(T)": -6.3}, "spread_across_methods_in_powers_of_ten": 5.2, "in_ωB97M-V": {"set_by": "the products' parting", "ΔH_kJ_per_mol": 193, "log10_of_the_prefactor_of_exp(−ΔH/RT)_per_s": 16.4}}, "300 °C": {"log10_of_the_rate_per_s": {"ωB97M-V": -1.2, "PBE0-D3(BJ)": -4.5, "r²SCAN-D4": -5.5, "ωB97M(2)": -2.2, "CCSD(T)": -2.4}, "spread_across_methods_in_powers_of_ten": 4.3, "in_ωB97M-V": {"set_by": "the products' parting", "ΔH_kJ_per_mol": 192, "log10_of_the_prefactor_of_exp(−ΔH/RT)_per_s": 16.3}}, "400 °C": {"log10_of_the_rate_per_s": {"ωB97M-V": 1.4, "PBE0-D3(BJ)": -1.4, "r²SCAN-D4": -2.3, "ωB97M(2)": 0.5, "CCSD(T)": 0.4}, "spread_across_methods_in_powers_of_ten": 3.7, "in_ωB97M-V": {"set_by": "the products' parting", "ΔH_kJ_per_mol": 192, "log10_of_the_prefactor_of_exp(−ΔH/RT)_per_s": 16.3}}}, "species": [{"species": "SiBr3", "name": "silicon tribromide", "formula": "Br3Si", "spin": "doublet", "⟨S²⟩_in_ωB97M-V": 0.753, "starts_relaxed": {"by the learned potential": 16, "by DFT, until clearly higher": 3}, "in_PBE0-D3(BJ)": {"bonds_to_the_centre": [{"ligand": "Br", "count": 3, "distances_Å": {"Si–Br": 2.213}, "bond_order": 1.01, "relaxed_force_constant_N_per_m": 217, "ligand's_intrinsic_charge_e": -0.2}], "angles_degrees": {"Br–Si–Br": [110]}, "centre's_charge_e": {"intrinsic": 0.61, "Bader": 1.94}, "centre's_intrinsic_spin_population": 0.67, "dipole_moment_D": 0.37, "highest_filled_level_eV": -6.87, "orbital_gap_eV": 3.21, "zero_point_energy_kJ_per_mol": 9.7, "entropy_at_298_K_J_per_mol_K": 354, "strongest_harmonic_infrared_bands_[cm⁻¹,km/mol]": [[341, 8], [467, 256]], "atoms_Å": "Si 0.000 0.000 0.000; Br 1.808 1.090 0.664; Br -1.095 1.198 -1.504; Br 0.572 -1.956 -0.863"}}, {"species": "SiBr2", "name": "silicon dibromide", "formula": "Br2Si", "spin": "singlet", "spins_tried": ["singlet", "triplet"], "starts_relaxed": {"by the learned potential": 14, "by DFT, until clearly higher": 6}, "in_PBE0-D3(BJ)": {"bonds_to_the_centre": [{"ligand": "Br", "count": 2, "distances_Å": {"Si–Br": 2.246}, "bond_order": 1.12, "relaxed_force_constant_N_per_m": 195, "ligand's_intrinsic_charge_e": -0.22}], "angles_degrees": {"Br–Si–Br": [102]}, "centre's_charge_e": {"intrinsic": 0.45, "Bader": 1.34}, "dipole_moment_D": 0.83, "highest_filled_level_eV": -7.54, "orbital_gap_eV": 4.48, "zero_point_energy_kJ_per_mol": 5.6, "entropy_at_298_K_J_per_mol_K": 305, "strongest_harmonic_infrared_bands_[cm⁻¹,km/mol]": [[406, 199]], "atoms_Å": "Si 0.000 0.000 0.000; Br 1.300 0.290 -1.808; Br 1.231 -1.410 1.240"}}, {"species": "Br", "name": "bromine atom", "formula": "Br", "smiles": "[Br]", "spin": "doublet", "⟨S²⟩_in_ωB97M-V": 0.752}], "run_times": ["search over shapes, conformers and spins, with the learned potential OrbMol-v2, 2 runs (3 to 4 atoms): 10 to 17 s each on 4 vCPUs (AMD EPYC).", "PBE0-D3(BJ) relaxations and vibrations, in the DFT code, 3 runs (1 to 4 atoms): 7 to 454 s each on 4 vCPUs (AMD EPYC, Intel Xeon).", "single points in four functionals, with PBE0's charges and bond orders, in the DFT code, 3 runs (1 to 4 atoms): 12 to 46 s each on 4 vCPUs (AMD EPYC, Intel Xeon).", "CCSD(T) in a triple-zeta basis, and MP2 in a quadruple-zeta one, in the DFT code, 2 runs (3 to 4 atoms): 6 to 130 s each on 8 vCPUs (AMD EPYC).", "CCSD(T) in a triple-zeta basis, and MP2 in a quadruple-zeta one, in the DFT code (1 atoms): 4 s on 4 vCPUs (AMD EPYC).", "PBE0-D3(BJ) single points of the two unrelaxed fragments, in the DFT code (3 atoms): 10 s on 4 vCPUs (AMD EPYC)."]}